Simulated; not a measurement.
{"what": "The least recoil energy that knocks Cl off a surface, as in sputtering and in the ion step of plasma atomic layer etching", "surface": "bare Pt(111), then modified (added Cl: 1 in the cell, or 1.2 per nm²)", "kick": "It's given to the Cl atom, along the outward normal.", "series": "Other records change the material, its ending, the modifier, its coverage, the kicked atoms or the angle.", "method": "Born–Oppenheimer molecular dynamics in plane-wave PAW DFT, with r²SCAN in VASP, a cutoff of 400 eV and no dipole correction. It has a shifted 2×2 mesh, Gaussian smearing of 0.2 eV, whose free energy it follows, and the PAW files Cl and Pt.", "search": "The kicked atoms are given one common velocity, and the rest start still, at 0 K. Velocity Verlet moves them on VASP's forces, with no thermostat and a time step that keeps each move under about 0.1 Å. As bonds stretch, the electrons are solved again from spin-polarised starts, and a lower state is taken. A trial near the threshold then goes back to about where that state became the lower. The energy that it still gains is added to the outward motion of the kicked atoms and their ligands. A trial ends once the leading atom has turned back, or has come clear, with whatever it carries, by 2.5 Å more than the covalent radii's sum and at least 4 Å, or by 0.8 Å less once it's over the whole slab and pulled by under 0.2 eV/Å. One that does neither in 1.6 ps or 700 steps, or that nears the slab's next image, counts as not leaving. One that is clear counts as leaving if it has energy to spare. That is its kinetic energy along the normal, less the binding that remains and the numerical drift of the total energy, of which a hot molecule, or one with atoms that weren't kicked, is charged only its rise's share. The binding comes from the slab and the fragment calculated apart, each neutral and as it stands. Kicks are tried until one that takes it off and one that doesn't lie within 6%. That assumes that a stronger kick never does less, which can fail where the atom runs into others or can take them with it. Where that seemed likely, a weaker kick was tried too.", "limits": "This is one site and one direction, and counts only the first flight. What leaves is taken to be neutral, and the electrons stay in their lowest state that was found. Their total spin is free to change, which a real flight may be too quick for, and would then cost more. There are no vibrations, which would spread the threshold, and no spin–orbit coupling, which would lower it for a heavy open-shell atom. It isn't the ion energy at which sputtering begins, since an ion passes on only part of its energy, and that has to be turned outwards.", "check_against_measurements": "Three thresholds in r²SCAN were checked against electron-beam damage. A threshold's largest part is the energy to free an atom, which was checked by 24 elements' cohesive energies, without zero-point or spin–orbit terms. In r²SCAN those are a mean of 0.36 eV (6%) off, and the differences between elements 0.51 eV (25%), of which 94% have the right sign. The three thresholds meet the marks that were set beforehand, but those differences miss theirs, of 20%, so a comparison between elemental solids is rough. Its bonds to other elements weren't checked.", "slab": "Pt₆₀Cl, over 80 Å². The slab was cut from the bulk crystal, with 5 atomic layers. The lowest 2 are held at the bulk's places. The modified layer is the lowest, in r²SCAN+rVV10 in our DFT code, of those that learned potentials proposed after 8,201 trial structures. A plasma leaves a layer that is less ordered, and often thicker. Its lattice is r²SCAN+rVV10's, from our DFT code. Its free atoms were relaxed in r²SCAN in VASP, to a largest force of 0.04 eV/Å.", "threshold_in_r²SCAN": {"eV": 2.95, "between_eV": [2.857, 3.014], "found": "where the spare energy vanishes, by interpolation", "the_Cl_leaves_just_above_it_as": "Cl", "ratio_to_the_frozen_removal_energy": 1.01}, "doubts": ["Some of these results are doubtful; see the notes after them."], "the_kicked_atoms": {"about": "In r²SCAN, before the kick. Bonds are judged by distance, up to 1.25 times the covalent radii's sum, but none is counted between a compound's cations, and only one for an H on a non-metal. Bader's charges scatter by about 0.1 e between like atoms.", "kicked_mass_Da": 35.5, "depth_of_the_Cl_under_the_highest_atom_Å": 0.0, "bonds_to_the_rest_Å": {"Cl–Pt": [2.47, 2.47, 2.47]}, "Bader_charges_e": {"the_kicked_Cl": -0.3, "mean_of_the_atoms_that_hold_it": {"Pt": 0.05}}, "the_slab's_moment_μB": 20.02}, "frozen_removal_energy": {"about": "The energy to take the kicked atoms far away with every atom frozen, theirs and the slab's, as single points on the r²SCAN structure. The slab and the free atoms are each neutral, and each the lowest that a few starting spins led to. The other methods start from r²SCAN's electronic states, and only rVV10 has long-range dispersion. Nothing relaxes, so it's more than a desorption energy.", "eV": {"r²SCAN": 2.93, "r²SCAN+rVV10": 3.13, "PBEsol": 3.4, "RPBE": 2.4}, "the_methods": "agree that it costs energy", "spread_eV": 1.0, "spread_%_of_r²SCAN's": 34.2, "moments_in_r²SCAN_μB": {"free Cl": 1, "the slab that is left": 21.82}, "note": "The slab that is left has 0.0 μB in PBEsol and 0.0 μB in RPBE."}, "trials_in_r²SCAN": [{"kick_eV": 2.857, "outcome": "Cl comes clear, but would fall back", "after_fs": 117, "steps_calculated": 33, "highest_rise_Å": 2.45, "kinetic_energy_along_the_normal_eV": 0.18, "binding_that_remains_eV": 0.29, "spare_eV": -0.1, "drift_of_the_total_energy_%_of_the_kick": -0.3}, {"kick_eV": 3.014, "outcome": "Cl leaves", "after_fs": 114, "steps_calculated": 33, "highest_rise_Å": 2.62, "kinetic_energy_along_the_normal_eV": 0.32, "binding_that_remains_eV": 0.25, "spare_eV": 0.06, "drift_of_the_total_energy_%_of_the_kick": 0.0}, {"kick_eV": 4.402, "outcome": "Cl leaves", "after_fs": 68, "steps_calculated": 29, "highest_rise_Å": 2.55, "kinetic_energy_along_the_normal_eV": 1.63, "binding_that_remains_eV": 0.26, "spare_eV": 1.47, "drift_of_the_total_energy_%_of_the_kick": -2.2}], "the_slowest_flight_that_left": {"about": "In r²SCAN, after the kick of 3.014 eV. The rise, the kinetic energy and the pull are along the normal, for the centre of mass of the kicked atoms with any ligands that hung on them, less any that have broken away. Their moment is that within the PAW spheres, which hold only part of it.", "columns": ["fs", "rise_Å", "kinetic_energy_eV", "the_cell's_potential_energy_eV", "pull_back_eV_per_Å", "moment_μB"], "rows": [[14.49, 0.57, 2.44, 0.58, 1.61, 0.05], [27.71, 1.01, 1.69, 1.3, 1.63, 0.09], [47.81, 1.53, 0.92, 1.99, 1.15, 0.25], [73.92, 2.03, 0.51, 2.31, 0.51, 0.45], [105.18, 2.5, 0.34, 2.48, 0.24, 0.52]], "hardest_pull_eV_per_Å": 1.76, "at_a_rise_of_Å": 0.83, "as_Cl_comes_clear": {"angle_from_the_normal_deg": 1, "kinetic_energy_of_its_sideways_motion_eV": 0.0, "kinetic_energy_of_the_slab_eV": 0.16, "largest_move_of_an_atom_of_the_slab_Å": 0.18}}, "least_energy_of_a_particle_that_could_give_the_kick": {"about": "By the kinematics of one elastic head-on collision, from the r²SCAN threshold. They hold only for one direct hit from behind the atom, as by an electron that has crossed a thin foil, and aren't thresholds for a plasma's ions.", "an_ion_eV": {"He": 8.1, "Ne": 3.19, "Ar": 2.96, "Kr": 3.53, "Xe": 4.41}, "an_electron_keV": 45.7}, "tests_of_the_method": {"The frozen removal energy in r²SCAN on a shifted 4×4 mesh": {"eV": 2.95, "difference_eV": 0.02, "difference_%": 0.8}}, "structure": {"about": "In Å, with atoms counted from 0.", "cell": [[9.615, 0.0, 0.0], [-4.807, 8.327, 0.0], [0.0, 0.0, 24.8]], "symbols": ["Pt", "Pt", "Pt", "Pt", "Pt", "Pt", "Pt", "Pt", "Pt", "Pt", "Pt", "Pt", "Pt", "Pt", "Pt", "Pt", "Pt", "Pt", "Pt", "Pt", "Pt", "Pt", "Pt", "Pt", "Pt", "Pt", "Pt", "Pt", "Pt", "Pt", "Pt", "Pt", "Pt", "Pt", "Pt", "Pt", "Pt", "Pt", "Pt", "Pt", "Pt", "Pt", "Pt", "Pt", "Pt", "Pt", "Pt", "Pt", "Pt", "Pt", "Pt", "Pt", "Pt", "Pt", "Pt", "Pt", "Pt", "Pt", "Pt", "Pt", "Cl"], "positions": [[-1.602, 2.776, 2.0], [-1.602, 5.551, 2.0], [-4.006, 6.939, 2.0], [0.801, 1.388, 2.0], [0.801, 4.163, 2.0], [3.205, 0.0, 2.0], [3.205, 2.776, 2.0], [3.205, 5.551, 2.0], [0.801, 6.939, 2.0], [5.609, 1.388, 2.0], [5.609, 4.163, 2.0], [8.012, 0.0, 2.0], [-0.801, 1.388, 4.266], [-0.801, 4.163, 4.266], [-3.205, 5.551, 4.266], [1.602, 0.0, 4.266], [1.602, 2.776, 4.266], [-0.801, 6.939, 4.266], [4.006, 1.388, 4.266], [4.006, 4.163, 4.266], [1.602, 5.551, 4.266], [6.41, 0.0, 4.266], [6.41, 2.776, 4.266], [4.006, 6.939, 4.266], [-0.028, -0.01, 6.548], [-0.008, 2.764, 6.536], [-2.399, 4.173, 6.549], [-2.415, 6.93, 6.54], [2.394, 1.374, 6.537], [-0.003, 5.537, 6.54], [4.8, -0.012, 6.539], [4.805, 2.766, 6.538], [2.408, 4.135, 6.548], [2.396, 6.924, 6.536], [7.203, 1.381, 6.538], [4.801, 5.539, 6.536], [-4.023, 6.926, 8.798], [0.787, 1.371, 8.796], [-1.61, 2.767, 8.798], [-1.599, 5.56, 8.857], [3.197, -0.016, 8.81], [0.798, 4.143, 8.798], [0.79, 6.925, 8.81], [5.597, 1.369, 8.81], [3.211, 2.738, 8.856], [3.196, 5.532, 8.796], [7.976, -0.013, 8.856], [5.604, 4.153, 8.798], [-3.239, 5.538, 11.126], [1.573, 0.006, 11.097], [-0.769, 1.403, 11.125], [-0.797, 4.128, 11.126], [-0.858, 6.842, 11.126], [1.57, 2.792, 11.128], [1.621, 5.529, 11.097], [6.514, -0.006, 11.125], [3.948, 1.475, 11.125], [4.002, 4.199, 11.126], [4.036, 6.92, 11.128], [6.421, 2.796, 11.085], [-0.001, 8.326, 12.908]], "held_atoms": [0, 1, 2, 3, 4, 5, 6, 7, 8, 9, 10, 11, 12, 13, 14, 15, 16, 17, 18, 19, 20, 21, 22, 23], "kicked_atoms": [60], "direction_of_the_kick": [0, 0, 1], "moves_of_over_0.2_Å_by_the_end_of_the_trial_at_3.014_eV": {"Cl 60": [0.01, 0.01, 2.62]}}, "notes_on_the_results": {"doubts": ["r²SCAN gives this metal's slab magnetic moments, which the real one probably lacks."]}, "run_times": ["r²SCAN relaxation in VASP (61 atoms): 1,482 s on 32 vCPUs (AMD EPYC).", "single point in VASP (r²SCAN), 7 runs (60 to 61 atoms): 863 to 2,614 s each on 32 vCPUs (AMD EPYC, Intel Xeon).", "single points of a free atom or molecule in VASP, in several spin states (r²SCAN) (1 atoms): 31 s on 16 vCPUs (AMD EPYC).", "a leg of a r²SCAN trajectory in VASP, 6 runs (61 atoms): 1,754 to 8,739 s each on 32 vCPUs (AMD EPYC, Intel Xeon).", "single points in VASP (r²SCAN, r²SCAN+rVV10, PBEsol, RPBE), 2 runs (60 to 61 atoms): 1,630 to 1,949 s each on 32 vCPUs (AMD EPYC, Intel Xeon).", "single points of a free atom or molecule in VASP, in several spin states (r²SCAN, r²SCAN+rVV10, PBEsol, RPBE) (1 atoms): 41 s on 16 vCPUs (AMD EPYC).", "r²SCAN single point in VASP, with Bader's charges by critic2 (61 atoms): 533 s on 32 vCPUs (AMD EPYC)."]}